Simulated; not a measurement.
{"formula": "Ti9InGa2", "space_group": "P4/mmm", "property": "electric field gradients and quadrupole couplings", "method": {"name": "r²SCAN", "program": "dft", "known_error": "In our tests on 74 crystals, none a known magnet or with a U, 83 quadrupole couplings lay typically 10% from the measured ones, but small ones can be far off, and in four salts with nearly degenerate d orbitals Fe's Mössbauer splittings were mostly 1.6 to 3 times too large."}, "notes": ["The gradients are for atoms at rest. Vzz is the tensor's principal value of largest size. A coupling is the size of eQVzz/h, for the isotope's tabulated quadrupole moment Q (Stone, IAEA, INDC(NDS)-0833, 2021). A site's number counts its element's sites in the structure's order.", "Spin–orbit coupling is left out, which can move the gradients at and beside In. In our tests it moved some heavy elements' by next to nothing, and Bi's in Bi₂Se₃ by over half.", "The gradients are those of the magnetic state, whose order, uneven filling of the orbitals or slight distortion can give a site a gradient or an asymmetry that the structure's symmetry forbids. Where it makes a site's atoms differ, the largest is given. An NQR line leaves out the hyperfine field of that order, which would split it.", "The remaining notes are on the crystal's structure and ground state.", "r²SCAN can give a metal moments that are too large, or that the real one lacks, and can choose the wrong order."], "caution": "Some of these results are doubtful; see the notes after them.", "structure": {"cell": {"a": 4.088, "c": 12.083}, "sites": [["Ti", "1a", 0, 0, 0], ["Ti", "2e", 0, 0.5, 0.5], ["Ti", "2g", 0, 0, 0.338], ["Ti", "4i", 0, 0.5, 0.1757], ["In", "1c", 0.5, 0.5, 0], ["Ga", "2h", 0.5, 0.5, 0.3369]], "relaxed_in": "r²SCAN", "starting_structure": "a calculated one from the Alexandria database"}, "values": {"sites": {"Ti1": {"Vzz_1e21_V_per_m2": -3.26, "asymmetry": 0.0, "isotope": "49Ti", "quadrupole_coupling_size_MHz": 19.5, "highest_NQR_line_MHz": 4.18}, "Ti2": {"Vzz_1e21_V_per_m2": -2.91, "asymmetry": 0.28, "isotope": "49Ti", "quadrupole_coupling_size_MHz": 17.4, "highest_NQR_line_MHz": 3.69}, "Ti3": {"Vzz_1e21_V_per_m2": -3.13, "asymmetry": 0.0, "isotope": "49Ti", "quadrupole_coupling_size_MHz": 18.7, "highest_NQR_line_MHz": 4.01}, "Ti4": {"Vzz_1e21_V_per_m2": -3.46, "asymmetry": 0.18, "isotope": "49Ti", "quadrupole_coupling_size_MHz": 20.6, "highest_NQR_line_MHz": 4.41}, "In": {"Vzz_1e21_V_per_m2": -0.24, "asymmetry": 0.0, "isotope": "115In", "quadrupole_coupling_size_MHz": 4.56, "highest_NQR_line_MHz": 0.76}, "Ga": {"Vzz_1e21_V_per_m2": -0.79, "asymmetry": 0.0, "Vzz_axis": "along c", "isotope": "69Ga", "quadrupole_coupling_size_MHz": 3.26, "highest_NQR_line_MHz": 1.63}}}, "ground_state": {"method": "r²SCAN", "program": "dft", "energy_above_hull_meV_per_atom": 19, "magnetic_order": "antiferromagnetic", "kind_of_order_is_decided_in_this_method": false}, "notes_on_the_results": {"notes": ["By Löwdin's projections, Ga's p orbital along the axis of Vzz holds 0.97 electrons, and the two across it 0.97 each on average. These counts move charge from anions to cations, so they compare only between sites with like neighbours, and to about 0.03 electron. In our tests an imbalance of under 0.2 electron followed the gradient poorly.", "At Ti1, Ti2, Ti3, Ti4 and In, a coarser mesh of k-points may change the gradient by up to a quarter, or by 0.04 × 10²¹ V/m² where it is small.", "The remaining notes are on the crystal's structure and ground state.", "The magnetic order is undecided, since the lowest states are too close to rank with confidence."]}, "run_times": {"this_property": ["r²SCAN single point with electric field gradients, 2 runs (24 atoms, spin-polarised): 67 s (242 k-points) and 79 s (484 k-points) on 16 vCPUs (AMD EPYC).", "r²SCAN single point (24 atoms, 242 k-points, spin-polarised): 88 s on 16 vCPUs (AMD EPYC).", "Together these used 62 vCPU-minutes."]}}